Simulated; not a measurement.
{"formula": "La2Ti2SiO9", "space_group": "C2/m", "property": "point defect", "of": {"defect": "Ti on La's site", "site": ["La", "4i", 0.1057, 0, 0.6947]}, "method": {"name": "HSE06 supercell at one k-point, with the atoms held where r²SCAN left them after a search in PBEsol, and corrected for its size", "program": "VASP 6.6.1, with our DFT code for the band gap and the permittivities, and pydefect 0.10.1 for the correction"}, "notes": ["Charges from +1 to −1 were calculated, in a supercell of 84 atoms whose images lie 9.6 Å apart. There, at one mean-value k-point, away from Γ, VASP relaxed eleven defect structures with PBEsol, and then, with r²SCAN, the best at each charge that the defect held. A relaxation stops, often at its first step in the second functional, once it is predicted to gain under 4 meV more in the first or 8 meV in the second, and that gain is counted. One that runs out of steps may have up to 50 meV left. The size correction (after Kumagai and Oba) uses a static permittivity of 26 to 40 by axis. Of two sites it is on the one that is lowest at a charge of +1, by 0.34 eV in PBEsol. Its other charges were started only there, and on another site its levels may differ.", "Only the nearest neighbours are listed, so longer bonds may be left out.", "In such a compound of Ti, HSE06's gap may be too wide as well as too narrow, and the levels' depths err with it.", "The remaining notes are on the crystal's structure and ground state.", "In a wide-gap oxide of Ti, V, Nb, Ta, Mo or W, the gap in r²SCAN is typically 0 to 15% below the measured edge of absorption, by our tests."], "caution": "Some of these results are doubtful; see the notes after them.", "values": {"host_band_gap_eV": 4.25, "stable_charges": null, "transition_levels": [{"charges": "+1/0", "above_valence_band_eV": null, "below_conduction_band_eV": null}]}, "structure": {"cell": {"a": 17.025, "b": 5.744, "c": 7.66, "beta": 111.09}, "sites": [["La", "4i", 0.1057, 0, 0.6947], ["La", "4i", 0.2114, 0, 0.3042], ["Ti", "4g", 0, 0.2412, 0], ["Ti", "4i", 0.4187, 0, 0.5523], ["Si", "4i", 0.3382, 0, 0.0208], ["O", "4h", 0, 0.2783, 0.5], ["O", "4i", 0.0242, 0, 0.1779], ["O", "4i", 0.2451, 0, 0.8695], ["O", "4i", 0.3463, 0, 0.2368], ["O", "4i", 0.4726, 0, 0.814], ["O", "8j", 0.1169, 0.2576, 0.0126], ["O", "8j", 0.1605, 0.2604, 0.4819]], "relaxed_in": "r²SCAN", "starting_structure": "a measured one from the Crystallography Open Database"}, "ground_state": {"method": "r²SCAN", "program": "our DFT code", "energy_above_hull_meV_per_atom": 0, "magnetic_order": "none"}, "notes_on_the_results": {"notes": ["VASP then ran HSE06 on two of the defect's structures and on the perfect cell, with the atoms held. Those are the states that were stable in r²SCAN or might become so, with any other spin that lay lowest in PBEsol but that neither of the two could hold, and the hybrid hasn't tested any other charge. The valence-band top is the perfect cell's highest level, moved by r²SCAN's step from its k-point to the true top, and the gap of 4.3 eV is HSE06's by our DFT code.", "The study in r²SCAN has these doubts. An electron traps itself beside it by 0.67 eV, and in the perfect crystal by 0.62 eV, so the defect hardly binds it, and the energy and levels at a charge of 0 aren't counted. The hybrid ran only on its structures, so a level beside a charge of 0 isn't settled here either.", "As the Fermi level rises through the gap, the defect's charge seems to go from +1 to 0. (+1/0) isn't settled, and came out 3.63 eV above the valence-band top and 0.62 eV below the conduction-band bottom. No negative state was found to be stable in the gap (but no starting structure put a second electron into the first one's distortion).", "Counting from the valence-band top, the study from r²SCAN's energies, in the same gap, has (+1/0) at 3.58 eV. That study's energy at a charge of 0 isn't plain r²SCAN's, whose self-interaction tends to spread a carrier. The trapped electron's energy is taken from its orbital, as calculated in the same structure without that carrier. Not all of that study's levels are settled.", "At a charge of +1, it has 5 O at 1.87 to 2.23 Å, where La had 6 O at 2.27 to 2.72 Å (of which 1 O is now 3.62 Å away), and lies 0.9 Å off the site. At a charge of 0, with one unpaired electron and 94% of the atoms' spin on one Ti, it has 5 O at 1.93 to 2.39 Å, where La had 6 O at 2.27 to 2.72 Å (of which 1 O is now 3.55 Å away), and lies 0.8 Å off the site.", "With self-interaction taken out, the study in r²SCAN traps an electron 0.67 eV from the conduction-band bottom, at a charge of 0. Methods can differ by half an eV or more on such a carrier, even on one structure.", "Where Ti has a partly filled d or f shell, its levels are less sure, since its structures and spins come from semilocal functionals, and a hybrid too can misplace such a shell. At a charge of −1 the extra electrons spread widely from each of the search's usual starting structures that settled in PBEsol, whose conduction band lies too low. So four distorted starting structures were relaxed again at a k-point where that band lies 0.10 eV higher. None gave a settled structure with those electrons localised in the gap. A DX centre isn't ruled out."], "on_the_method": {"known_error": "This sort of defect wasn't checked systematically, but donors' levels deeper than 0.1 eV were 0.3 eV from measured ones on average, and anion vacancies' 0.5 eV."}}, "run_times": {"this_property": ["Our DFT code, r²SCAN single point (28 atoms, 36 k-points): 7 s on 16 vCPUs (AMD EPYC).", "Our DFT code, HSE06 single point with band energies (28 atoms, 16 k-points, bands at 2 k-points): 2.2 min on 16 vCPUs (AMD EPYC).", "Our DFT code, r²SCAN single point with band energies (28 atoms, 60 k-points, bands at 4 k-points): 20 s on 4 vCPUs (AMD EPYC 9R45).", "Our DFT code, r²SCAN DFPT Γ-point phonons, permittivity and Born charges with their ground state (28 atoms, 36 k-points, further k-points of its own for the field's response): 93 s on 16 vCPUs (AMD EPYC).", "pydefect, finite-size charge corrections, 14 runs: 2 to 4 s each on 4 vCPUs, summing to 34 s.", "Its runs, timed or not, include those on the perfect crystal, and the semilocal search for the defect's structures."]}}